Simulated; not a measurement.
{"formula": "Y3Ge4", "space_group": "Cmcm", "property": "Seebeck coefficient against doping and temperature", "of": {"carriers": "electrons"}, "method": {"name": "Boltzmann equation at a constant relaxation time, on r²SCAN's bands with spin–orbit coupling", "program": "The DFT code and BoltzTraP2 26.3.1", "known_error": "In our tests on six undoped semimetals at 300 K, it had the wrong sign in four, and missed the measured coefficients by 9 to 177 μV/K. In later tests with the DFT code on ScAs and WSi₂, whose bands overlap by over 1 eV, it had the right signs, and missed their small coefficients by up to 7 μV/K. Our only test on a doped crystal whose bands overlap by over 0.1 eV in r²SCAN was Cu₃SbSe₄, which is really a semiconductor, and there it missed measured coefficients by up to 340 μV/K."}, "notes": ["Each mass is that of one parabolic band with as many electrons and the same conductivity or Seebeck coefficient. Those are of the electrons alone, and count the undoped crystal's own among them. The Seebeck mass is null where no such band was found.", "The values without an axis are for grains of all orientations side by side.", "While one sign of carrier conducts, the coefficient depends on how the relaxation time changes with energy, and not on its length. The second set of values has scattering in proportion to the density of states, which in doped crystals missed measurements by more, nearly always falling short, and sometimes had the wrong sign. Among undoped semimetals it had the measured sign in CoSi, NbP, NbAs, TaAs and ScAs, but on r²SCAN's bands not in Fe₂VAl.", "Doping only moves the Fermi level in the static crystal's bands, which is crude at 10²¹ per cm³. Phonon drag and polarons are left out, and whether the crystal can be so doped or so heated isn't calculated."], "caution": "Some of these results are doubtful; see the notes after them.", "values": {"seebeck_coefficient_microvolt_per_K": null}, "structure": {"cell": {"a": 4.076, "b": 10.673, "c": 14.266}, "sites": [["Y", "4c", 0, 0.0459, 0.25], ["Y", "8f", 0, 0.3308, 0.0966], ["Ge", "4a", 0, 0, 0], ["Ge", "4c", 0, 0.7729, 0.25], ["Ge", "8f", 0, 0.3797, 0.6091]], "relaxed_in": "r²SCAN", "starting_structure": "a calculated one from the Materials Project"}, "ground_state": {"method": "r²SCAN", "program": "dft", "energy_above_hull_meV_per_atom": 1, "magnetic_order": "none"}, "notes_on_the_results": {"notes": ["The interpolation misses further points by about 18 meV, which is more than our check allows. So the figures are only a guide, and aren't counted as this crystal's values.", "The undoped crystal's own electrons and holes change the coefficient by 10 μV/K or more up to 10²¹ per cm³ at 300 K, up to 10²¹ at 600 K and up to 10²¹ at 900 K, and the second set's often at heavier doping and lower temperature too. Those values, of which some even have their sign reversed, hang on the overlap, and on giving electrons and holes the same relaxation time. r²SCAN can close a real gap.", "The bands have an overlap of 1.56 eV, against an overlap of 1.51 eV without spin–orbit coupling. A narrow gap or an overlap can change much with the method, and these results with it.", "Within 0.3 eV of their bottom, the conduction bands have minima at the zone-boundary point k = (0.5, 0.5, 0.5) (2 valleys). Here k is in the reciprocal axes of the conventional cell. Valleys with a barrier of under 15 meV between them count as one.", "BoltzTraP2 interpolated the bands from 776 k-points that symmetry leaves distinct, and misses further points in and around the overlap by about 18 meV.", "If the real crystal has a gap, even HSE06 may leave it too narrow or closed, since the structure was relaxed without one, which can move the bonds that set it.", "The undoped values hang on the overlap, and the coefficient above all on the assumption that electrons and holes have the same relaxation time. At 300, 600 and 900 K the two sets disagree even in its sign, so the bands alone don't settle it.", "No doping that was calculated gives the coefficient the carriers' own sign, so they have no power factor."]}, "run_times": {"this_property": ["r²SCAN+SOC single point with band energies, 7 runs (14 atoms, 160 k-points): from 35 s (bands at 40 k-points) to 67 s (bands at 128 k-points) on 16 vCPUs (AMD EPYC), summing to 6.4 min.", "BoltzTraP2, band interpolation and Boltzmann transport (14 atoms, 22 bands, 776 irreducible k-points): 47 s on 4 vCPUs (AMD EPYC).", "BoltzTraP2, band interpolation and search for valleys (14 atoms, 22 bands, 776 irreducible k-points): 31 s on 4 vCPUs (AMD EPYC).", "Together these used 1.8 vCPU-hours."]}}